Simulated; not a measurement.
{"formula": "Ti5In2Bi", "space_group": "I4/mmm", "property": "electric field gradients and quadrupole couplings", "method": {"name": "r²SCAN", "program": "dft", "known_error": "In our tests on 74 crystals, none a known magnet or with a U, 83 quadrupole couplings lay typically 10% from the measured ones, but small ones can be far off, and in four salts with nearly degenerate d orbitals Fe's Mössbauer splittings were mostly 1.6 to 3 times too large."}, "notes": ["The gradients are for atoms at rest. Vzz is the tensor's principal value of largest size. A coupling is the size of eQVzz/h, for the isotope's tabulated quadrupole moment Q (Stone, IAEA, INDC(NDS)-0833, 2021, and for Bi arXiv:2503.19488). A site's number counts its element's sites in the structure's order. The gradients are calculated with harder PAW data than usual, which can change the gradients at elements other than Bi by about a tenth.", "Spin–orbit coupling is left out, which can move the gradients at and beside In and Bi. In our tests it moved some heavy elements' by next to nothing, and Bi's in Bi₂Se₃ by over half.", "The gradients are those of the magnetic state, whose order, uneven filling of the orbitals or slight distortion can give a site a gradient or an asymmetry that the structure's symmetry forbids. Where it makes a site's atoms differ, the largest is given. An NQR line leaves out the hyperfine field of that order, which would split it."], "caution": "Some of these results are doubtful; see the notes after them.", "structure": {"cell": {"a": 4.195, "c": 17.24}, "sites": [["Ti", "2a", 0, 0, 0], ["Ti", "8g", 0, 0.5, 0.1236], ["In", "4e", 0, 0, 0.2485], ["Bi", "2b", 0, 0, 0.5]], "relaxed_in": "r²SCAN", "starting_structure": "a calculated one from the Alexandria database"}, "values": {"sites": {"Ti1": {"Vzz_1e21_V_per_m2": -9.23, "asymmetry": 0.13, "isotope": "49Ti", "quadrupole_coupling_size_MHz": 55.1, "highest_NQR_line_MHz": 11.8}, "Ti2": {"Vzz_1e21_V_per_m2": -4.39, "asymmetry": 0.31, "isotope": "49Ti", "quadrupole_coupling_size_MHz": 26.2, "highest_NQR_line_MHz": 5.56}, "In": {"Vzz_1e21_V_per_m2": -11.7, "asymmetry": 0.08, "isotope": "115In", "quadrupole_coupling_size_MHz": 218, "highest_NQR_line_MHz": 36.2}, "Bi": {"Vzz_1e21_V_per_m2": 1.6, "asymmetry": 0.3, "Vzz_axis": "along c", "isotope": "209Bi", "quadrupole_coupling_size_MHz": 16.3, "highest_NQR_line_MHz": 2.7}}}, "ground_state": {"method": "r²SCAN", "program": "dft", "energy_above_hull_meV_per_atom": 36, "magnetic_order": "antiferromagnetic"}, "notes_on_the_results": {"notes": ["By Löwdin's projections, Bi's p orbital along the axis of Vzz holds 1.28 electrons, and the two across it 1.28 each on average. These counts move charge from anions to cations, so they compare only between sites with like neighbours, and to about 0.03 electron. In our tests an imbalance of under 0.2 electron followed the gradient poorly.", "At Ti1, Ti2 and In, a coarser mesh of k-points may change the gradient by up to a quarter, or by 0.04 × 10²¹ V/m² where it is small.", "The remaining notes are on the crystal's structure and ground state.", "Only some starts reach its moments, and DFT often gives such a metal moments that the real one lacks, so this one's may not be real."]}, "run_times": {"this_property": ["r²SCAN single point with electric field gradients, 2 runs (16 atoms, spin-polarised, 800 eV cutoff): 1.7 min (288 k-points) and 3.0 min (648 k-points) on 16 vCPUs (AMD EPYC).", "r²SCAN single point (16 atoms, 288 k-points, spin-polarised): 80 s on 16 vCPUs (AMD EPYC).", "Together these used 96 vCPU-minutes."]}}